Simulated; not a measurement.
{"series": "Ni through openings in monolayer GaS", "what_changes": "the opening", "about": "These values are gathered from the members' own records, and the series may have further members that aren't given here. A pair of members is compared in the methods that have both. The methods disagree on it if two put it in opposite orders, each by more than any stated margin, and it's otherwise too close to tell if one is within that margin. Signs are counted likewise. A percentage is null where the mean size is within the margin. Agreement between methods doesn't show that they're right.", "quantities": [{"quantity": "the barrier for one neutral atom to pass through, from where it lands on the upper face (0 where it falls into the opening; a low one can hide a deep trap, as it leaves out the energy to get away), in eV", "methods_and_checks": ["Plane-wave PAW DFT in our DFT code, on a neutral, free-standing sheet. r²SCAN+rVV10 (in TaS₂ and NbS₂, rev-vdW-DF2) relaxed the minima and paths, which the learned potential PET-MAD-S 1.6 proposed, and the other functionals are single points at its structures. The barriers are unchecked, as we found no measured one for a metal's passage through a known opening. Against related measurements, mostly on supported sheets or bulk crystals, r²SCAN+rVV10 missed two of our marks. Taking a top under the free atom's energy plus 0.3 eV as passable, it gave 4 of 5 reported outcomes (3 of them inferred with DFT's help), but not the only one that was blocked, Au at bilayer silica. For K on graphene it gave a binding 46% (0.46 eV) stronger, and a height just over 7% lower, than those on graphite, against marks of 25% and 7%. It met our marks on 6 bond lengths in graphene's holes (1.2% off on average; 4 are EXAFS fits of N-doped carbon powders) and on adatoms' sites and magnetism (5 of 6 right, but not Co's site). The search can miss a lower path or minimum. A second one, with other random starts and twice the effort, moved 5 of 58 random cases' barriers by over 0.1 eV: one down by 0.4 eV (53%), and four up by 8 to 14%. Another learned potential led DFT to a barrier over 0.1 eV lower in 2 of 27 (by 4 to 5%), and to such a deeper minimum in 1 of 28 (by 7% of its binding). Cells about twice as large moved 10 barriers by 0.05 eV on average (1.5% of their mean, but 45% of the smallest), and their binding energies by up to 7%, though the cases that depend most on the k-mesh weren't among them. In 4 cases VASP, on the same structures, differed by up to 0.02 eV in the barrier (at most 8%) and up to 0.13 eV in the binding energy (29% of that one)."], "members": [{"member": "no defect", "note": "A trap lies on the path, out of which the atom has to climb about 1.8 eV in r²SCAN+rVV10, more than the barrier from above.", "r²SCAN+rVV10": 0.85, "HSE06+rVV10": 0.78, "rev-vdW-DF2": 0.79, "RPBE": 0.83}, {"member": "one S vacancy in the upper face", "note": "A trap lies on the path, out of which the atom has to climb about 2.9 eV in r²SCAN+rVV10, more than the barrier from above. On the way from below the atom meets a trap, out of which it has to climb about 2.2 eV in r²SCAN+rVV10, more than the barrier from that side.", "r²SCAN+rVV10": 1.72, "HSE06+rVV10": 1.66, "rev-vdW-DF2": 1.57, "RPBE": 1.63}], "agreement": {"margin": 0.1, "all methods": {"on_each_member's_sign": {"agree": 2, "disagree": 0}, "on_each_pair's_order": {"agree": 1, "disagree": 0}}, "HSE06+rVV10 against r²SCAN+rVV10": {"on_each_member's_sign": {"agree": 2, "disagree": 0}, "on_each_pair's_order": {"agree": 1, "disagree": 0}, "mean_difference": -0.065, "mean_absolute_difference_as_percent_of_the_mean_size": 5.1, "mean_absolute_difference_in_changes_between_members_as_percent_of_their_mean_size": 1.1}, "rev-vdW-DF2 against r²SCAN+rVV10": {"on_each_member's_sign": {"agree": 2, "disagree": 0}, "on_each_pair's_order": {"agree": 1, "disagree": 0}, "mean_difference": -0.105, "mean_absolute_difference_as_percent_of_the_mean_size": 8.2, "mean_absolute_difference_in_changes_between_members_as_percent_of_their_mean_size": 10.3}, "RPBE against r²SCAN+rVV10": {"on_each_member's_sign": {"agree": 2, "disagree": 0}, "on_each_pair's_order": {"agree": 1, "disagree": 0}, "mean_difference": -0.055, "mean_absolute_difference_as_percent_of_the_mean_size": 4.3, "mean_absolute_difference_in_changes_between_members_as_percent_of_their_mean_size": 8.0}}}, {"quantity": "the atom's binding energy in the deepest minimum that was found at the opening with the sheet's atoms in their places, from the free atom (positive where it binds), in eV", "methods_and_checks": ["Plane-wave PAW DFT in our DFT code, on a neutral, free-standing sheet. r²SCAN+rVV10 (in TaS₂ and NbS₂, rev-vdW-DF2) relaxed the minima and paths, which the learned potential PET-MAD-S 1.6 proposed, and the other functionals are single points at its structures. The barriers are unchecked, as we found no measured one for a metal's passage through a known opening. Against related measurements, mostly on supported sheets or bulk crystals, r²SCAN+rVV10 missed two of our marks. Taking a top under the free atom's energy plus 0.3 eV as passable, it gave 4 of 5 reported outcomes (3 of them inferred with DFT's help), but not the only one that was blocked, Au at bilayer silica. For K on graphene it gave a binding 46% (0.46 eV) stronger, and a height just over 7% lower, than those on graphite, against marks of 25% and 7%. It met our marks on 6 bond lengths in graphene's holes (1.2% off on average; 4 are EXAFS fits of N-doped carbon powders) and on adatoms' sites and magnetism (5 of 6 right, but not Co's site). The search can miss a lower path or minimum. A second one, with other random starts and twice the effort, moved 5 of 58 random cases' barriers by over 0.1 eV: one down by 0.4 eV (53%), and four up by 8 to 14%. Another learned potential led DFT to a barrier over 0.1 eV lower in 2 of 27 (by 4 to 5%), and to such a deeper minimum in 1 of 28 (by 7% of its binding). Cells about twice as large moved 10 barriers by 0.05 eV on average (1.5% of their mean, but 45% of the smallest), and their binding energies by up to 7%, though the cases that depend most on the k-mesh weren't among them. In 4 cases VASP, on the same structures, differed by up to 0.02 eV in the barrier (at most 8%) and up to 0.13 eV in the binding energy (29% of that one)."], "members": [{"member": "no defect", "r²SCAN+rVV10": 3.86, "HSE06+rVV10": 3.03, "rev-vdW-DF2": 3.92, "RPBE": 3.11}, {"member": "one S vacancy in the upper face", "r²SCAN+rVV10": 5.39, "HSE06+rVV10": 4.47, "rev-vdW-DF2": 5.34, "RPBE": 4.63}], "agreement": {"margin": 0.1, "all methods": {"on_each_member's_sign": {"agree": 2, "disagree": 0}, "on_each_pair's_order": {"agree": 1, "disagree": 0}}, "HSE06+rVV10 against r²SCAN+rVV10": {"on_each_member's_sign": {"agree": 2, "disagree": 0}, "on_each_pair's_order": {"agree": 1, "disagree": 0}, "mean_difference": -0.875, "mean_absolute_difference_as_percent_of_the_mean_size": 18.9, "mean_absolute_difference_in_changes_between_members_as_percent_of_their_mean_size": 5.9}, "rev-vdW-DF2 against r²SCAN+rVV10": {"on_each_member's_sign": {"agree": 2, "disagree": 0}, "on_each_pair's_order": {"agree": 1, "disagree": 0}, "mean_difference": 0.005, "mean_absolute_difference_as_percent_of_the_mean_size": 1.2, "mean_absolute_difference_in_changes_between_members_as_percent_of_their_mean_size": 7.2}, "RPBE against r²SCAN+rVV10": {"on_each_member's_sign": {"agree": 2, "disagree": 0}, "on_each_pair's_order": {"agree": 1, "disagree": 0}, "mean_difference": -0.755, "mean_absolute_difference_as_percent_of_the_mean_size": 16.3, "mean_absolute_difference_in_changes_between_members_as_percent_of_their_mean_size": 0.7}}}]}